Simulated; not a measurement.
{"property": "core-level binding energies and their shifts (XPS)", "surface": "bare Pt(111)", "species": "What this step leaves on the surface.", "step": "Ligand's decomposition on a metal, on bare Pt(111): first Et is adsorbed alone; and in this step it breaks at its C–H bond", "equation": "Et* → CH₂=CH₂* + H*", "notation": "A star marks what is bound to the surface.", "molecules": ["C₂H₆, ethane"], "structure_from": "r²SCAN+rVV10 in our DFT code relaxed it, after a search with a learned potential. In that functional the step's energy is -0.32 eV, where a negative one is downhill. That doesn't show that the step occurs, and the product may have lower forms.", "series": ["Core levels after a step on several surfaces: first Et is adsorbed alone; and in this step it breaks at its C–H bond, changing the surface", "Core levels after a step on bare Pt(111): first L is adsorbed alone; and in this step it breaks at its C–H bond, changing the ligand L"], "slab": "The slab was cut from the bulk crystal, with 4 atomic layers. The lowest 2 are held at the bulk's places. Here its cell has 64 Pt, 2 C and 5 H in all, on 1.07 nm², which makes 0.94 of the added species per nm².", "definition": "A binding energy is the energy that takes one electron out of that atom's core shell, with the other electrons relaxed and the nuclei held, as in the main line of an X-ray photoelectron spectrum (XPS). It counts from the Fermi level. For a shift from a gas, the clean face's work function is added. A shift is this line less the other, so that a positive one is a higher binding energy. Its initial-state part is the change in the depth of the shell's Kohn–Sham level without a hole, and its final-state part is the rest, which is negative where the hole is better screened. Satellites, multiplets and vibrations are left out.", "method": "Plane-wave PAW DFT in VASP 6.6.1, in r²SCAN, RPBE and PBEsol, all on that one structure, with a cutoff of 450 eV, real-space projectors, Gaussian smearing of 0.15 eV, a Γ-centred 3×3 mesh, and the Coulomb kernel cut off across the vacuum. The PAW files are Pt, C and H. Each energy is the difference of two self-consistent total energies, with and without the hole (ΔSCF). The hole is spherical and has no spin, and the rest of the core is frozen. The runs have no spin. The electron goes to the Fermi level. Our own classical correction, for a charge and its mirror image with the calculated dipole, takes out the repulsion of the hole's periodic images. Charges are Bader's, from critic2, and count the hole's own. They're only a rough guide to a shift, since a hole makes its atom's basin swell, and the border between two atoms of one element moves easily. So a species' gain of Bader electrons overstates what the hole draws from the slab, most of all where its atom is bonded to the surface. A bond here is a distance within about 0.4 Å of the sum of two covalent radii.", "scale": "The calculation gives only differences, so each functional is made to match one measured line of each element, which no shift depends on: C 1s at 290.84 eV in CH4 gas (as given by Wang and Chong, 2025); Pt 4f7/2 at 71.07 eV from the Fermi level in platinum (as given by NIST Technical Note 1289).", "known_errors": "Our lab check was on faces of metals, clean and with atoms or small molecules. r²SCAN missed 19 measured shifts of the substrate's own top atoms by 0.07 eV on average, or 20% of their mean size (RPBE by 0.06 eV and PBEsol by 0.06 eV), and by 0.1 at most, and had the right sign in 15 of the 15 of 0.2 eV or more. It missed 34 binding energies by 0.20 eV on average, or 0.05% (RPBE by 0.26 eV and PBEsol by 0.27 eV), and by 0.7 at most. In a change of those from one species or surface to another it missed by 0.29 eV, or 23% of the changes' mean size. That met our own marks. On the molecules by which we chose the PAW files, r²SCAN's shifts differed on average from those of all-electron PySCF, whose whole core relaxes, by 0.05 eV for C (1%; 10 molecules; 0.03 eV in the final-state part alone) and 0.03 eV for Pt (2%; 3 molecules; 0.05 eV in the final-state part alone). In tests on Al, Cu or Ru, a line moved by 0.02 eV on average and 0.07 at most with the holes twice as far apart, at the same coverage (6 holes, in PBEsol); by 0.01 eV on average and 0.02 at most with a finer k-mesh (6 holes, in PBEsol); by 0.04 eV on average and 0.14 at most with a cutoff of 600 eV and exact projectors (6 holes, in r²SCAN). At the top of a tall species the holes' distance moved one by 0.11 eV. No thicker slab of a metal was tested. No shift of a surface species from a free molecule was checked against measurements, and such a one also has the error of the face's vacuum level. The lines are for this coverage, and include the field of the species in the other cells. In three PBEsol tests outside metals, a quarter of the coverage moved a line by 0.14 to 0.37 eV, or 14 to 27% of the species' change to the vacuum level. A line also depends on its structure: bonds 0.02 Å shorter moved one molecule's Hf 4f by 0.22 eV.", "doubts_on_the_structure": ["The program warned of the electronic state or energy of the path's end (unconfirmed nonmagnetic state)."], "substrate": {"about": "Its own lines are of a hole in a supercell of 64 atoms of the bulk crystal, at the slab's calculated lattice. The scales' crystals have lattices of their own, so even a pure metal's line can differ a little from the one that sets its scale.", "binding_energy_eV": {"Pt 4f7/2": {"r²SCAN": 71.06, "RPBE": 71.06, "PBEsol": 71.06}}, "clean_face's_work_function_eV": {"r²SCAN": 5.79, "RPBE": 5.53, "PBEsol": 5.84}, "work_function_with_the_species_in_r²SCAN_eV": 5.23}, "lines": [{"line": "C 1s", "atom": "C1", "which_is": "C in C2H4, bonded to 2 H and C, and to Pt of the surface", "atoms_like_it_with_itself": 2, "bond_lengths_ang": {"H": [1.09, 1.09], "C": [1.48], "surface Pt": [2.09]}, "height_over_the_clean_face's_outermost_heavy_atom_ang": 2.2, "binding_energy_eV": {"r²SCAN": 283.3, "RPBE": 283.37, "PBEsol": 283.4}, "shifts": [{"from": "free C2H6's C bonded to 3 H and C", "eV": {"r²SCAN": -1.64, "RPBE": -1.8, "PBEsol": -1.52}, "initial-state_part_in_r²SCAN_eV": 2.11, "final-state_part_in_r²SCAN_eV": -3.75}], "in_r²SCAN": {"bader_charge_without_and_with_the_hole_e": [-0.07, -1.06], "species'_gain_of_bader_electrons_with_the_hole": 0.82, "correction_for_the_hole's_images_already_included_eV": -0.02}}, {"line": "Pt 4f7/2", "atom": "Pt2", "which_is": "surface Pt bonded to 9 Pt, and to C of the species", "atoms_like_it_with_itself": 2, "bond_lengths_ang": {"Pt": "2.71 to 2.89", "species C": [2.09]}, "height_over_the_clean_face's_outermost_heavy_atom_ang": 0.2, "binding_energy_eV": {"r²SCAN": 71.4, "RPBE": 71.33, "PBEsol": 71.3}, "shifts": [{"from": "the substrate's own line", "eV": {"r²SCAN": 0.34, "RPBE": 0.27, "PBEsol": 0.24}, "initial-state_part_in_r²SCAN_eV": -0.08, "final-state_part_in_r²SCAN_eV": 0.42}], "in_r²SCAN": {"bader_charge_without_and_with_the_hole_e": [0.05, 0.09], "correction_for_the_hole's_images_already_included_eV": 0.0}}, {"line": "Pt 4f7/2", "atom": "Pt3", "which_is": "surface Pt bonded to H and 9 Pt", "atoms_like_it_with_itself": 3, "bond_lengths_ang": {"H": [1.85], "Pt": "2.74 to 2.85"}, "height_over_the_clean_face's_outermost_heavy_atom_ang": 0.0, "binding_energy_eV": {"r²SCAN": 70.87, "RPBE": 70.84, "PBEsol": 70.83}, "shifts": [{"from": "the substrate's own line", "eV": {"r²SCAN": -0.2, "RPBE": -0.22, "PBEsol": -0.23}, "initial-state_part_in_r²SCAN_eV": -0.4, "final-state_part_in_r²SCAN_eV": 0.2}], "in_r²SCAN": {"bader_charge_without_and_with_the_hole_e": [-0.04, 0.03], "correction_for_the_hole's_images_already_included_eV": 0.0}}], "agreement_of_the_functionals": {"shifts_whose_sign_they_agree_on": 3, "shifts_whose_sign_they_disagree_on": 0, "their_mean_span": "0.14 eV, or 19% of the shifts' mean size"}, "clean_face's_top_atoms'_binding_energies_in_r²SCAN_eV": ["Pt bonded to 9 Pt, 0.0 Å deep: 70.72", "Pt bonded to 12 Pt, 2.3 Å deep: 71.01"], "structure": {"about": "In Å, with z along the outward normal. The atoms with lines are numbered, and the rest of the species and the slab's nearest atoms follow.", "cell_ang": [[11.102, 0.0, 0.0], [-5.551, 9.615, 0.0], [0.0, 0.0, 20.0]], "atoms": ["C1 0.00 0.00 0.00", "Pt2 0.32 0.52 -2.00", "Pt3 1.70 2.98 -2.12", "C -0.73 -1.29 0.00", "H -1.75 -1.23 0.40", "H -0.17 -2.13 0.41", "H 1.01 -0.05 0.41", "H -0.57 0.84 0.40", "H 3.12 2.16 -1.28", "Pt -1.02 -1.83 -2.00", "Pt 0.35 5.37 -2.17", "Pt -1.05 2.97 -2.17", "Pt 0.37 3.75 -4.44", "Pt -2.46 0.58 -2.19", "Pt 1.72 1.34 -4.39", "Pt 1.77 -1.87 -2.19", "Pt 3.13 5.40 -2.17", "Pt 3.13 0.52 -2.13", "Pt 3.13 3.76 -4.44", "Pt 4.55 2.99 -2.12", "Pt 0.35 -1.04 -4.42", "Pt -1.02 1.35 -4.42", "Pt 1.73 7.77 -2.17", "Pt 5.91 5.36 -2.17"]}, "run_times": ["the ground state of a slab in VASP, in PBEsol and then RPBE and then r²SCAN (71 atoms): 1,385 s on 16 vCPUs (Intel Xeon).", "a core hole of a slab in VASP, in PBEsol and then RPBE and then r²SCAN, 3 runs (71 atoms): 1,074 to 1,507 s each on 16 vCPUs (AMD EPYC, Intel Xeon)."]}